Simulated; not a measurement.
{"formula": "Rb2MgU2Te6", "space_group": "C2/m", "property": "effective masses", "method": {"name": "r²SCAN+rVV10 without spin–orbit coupling or phonons, as the bare bands' conductivity masses, averaged over each edge's carriers at 300 K", "program": "The DFT code and BoltzTraP2 26.3.1", "known_error": "Our tests don't cover masses that fail their checks, or that are from a gap under 0.1 eV."}, "notes": ["Carrier masses, by BoltzTraP2 on the DFT code's bands in r²SCAN+rVV10 without spin–orbit coupling, whose gap is 0.06 eV. They are averaged over the carriers in all of a band edge's valleys at 300 K, with one relaxation time. The figures in these notes are only a guide, and aren't given as values.", "Values are capped at 50 mₑ. A heavier mass is only rough, and the interpolation's noise can make it far too light.", "In reality an actinide's 5f bands are much changed by spin–orbit coupling and by correlation, which are left out, so the figures for any edge that is made of them are only a rough guide.", "The remaining notes are on the crystal's structure and ground state.", "A partly filled 5f shell has several states in r²SCAN, and a calculation can end in one that is up to 0.1 eV per atom above the lowest, with another gap and another ranking of the magnetic orders.", "The ground state's moments on uranium are the spins alone, without the orbital moments that spin–orbit coupling brings. The real moments on uranium, and their order, may be quite different, or they may vanish.", "The ground state's band edges weren't searched for again with spin–orbit coupling, so its gap with that may be too wide. The ground state's two gaps alone don't show whether spin–orbit coupling has inverted the bands.", "r²SCAN+rVV10 can choose the wrong magnetic order, or give one to a crystal that really has none."], "caution": "Some of these results are doubtful; see the notes after them.", "structure": {"cell": {"a": 7.584, "b": 13.122, "c": 8.996, "beta": 106.39}, "sites": [["Rb", "4g", 0, 0.1678, 0], ["Mg", "2c", 0, 0, 0.5], ["U", "4h", 0, 0.3325, 0.5], ["Te", "4i", 0.2686, 0, 0.2998], ["Te", "8j", 0.2331, 0.1633, 0.6981]], "relaxed_in": "r²SCAN+rVV10", "starting_structure": "a calculated one from the Alexandria database"}, "values": {"electron_mass_mₑ": null, "hole_mass_mₑ": null}, "ground_state": {"method": "r²SCAN+rVV10", "program": "dft", "energy_above_hull_meV_per_atom": 42, "magnetic_order": "antiferromagnetic", "kind_of_order_is_decided_in_this_method": false}, "notes_on_the_results": {"notes": ["Those differ slightly, which adds to the error of any difference between the runs, and can by itself fail a check.", "Electrons: 0.68 mₑ along b, 1.17 along a and 8800 normal to the ab plane, with a harmonic mean of 1.29. Their density-of-states mass, with all bands and valleys, is 1.46 mₑ. At the edge's own wavevector, the next band of its spin lies 0.31 eV higher. Among the states within 0.1 eV of the edge, that vertical distance falls to about 0.25 eV.", "Holes: 1.47 mₑ along b, 2.83 along a and 17000 normal to the ab plane, with a harmonic mean of 2.90. Their density-of-states mass, with all bands and valleys, is 5.43 mₑ. At the edge's own wavevector, the next band of its spin lies 0.22 eV lower. Among the states within 0.1 eV of the edge, that vertical distance falls to about 0.10 eV.", "The magnetic cell is twice as large as the crystal's primitive cell. That folds the bands, so the next band can be the same one, brought from another wavevector.", "With a gap under 0.1 eV the masses are unsure, since a slight error in the levels could close it, or change a light mass greatly.", "The remaining notes are on the crystal's structure and ground state.", "The magnetic order is undecided, since the lowest states are too close to rank with confidence.", "In r²SCAN+rVV10, a gap as narrow as this crystal's is often half the real one, or less."]}, "run_times": {"this_property": ["r²SCAN+rVV10 single point with band energies (22 atoms, 50 k-points, bands at 24 k-points, spin-polarised): 96 s on 16 vCPUs (Intel Xeon).", "r²SCAN+rVV10 single point with band energies, 7 runs (22 atoms, 50 k-points, spin-polarised): from 6.0 min (bands at 47 k-points) to 22 min (bands at 320 k-points) on 16 vCPUs (Intel Xeon), summing to 1.7 h.", "BoltzTraP2, band interpolation and Boltzmann transport (22 atoms, 8 bands, 474 irreducible k-points): 12 s on 4 vCPUs (Intel Xeon).", "Together these used 27 vCPU-hours."]}}